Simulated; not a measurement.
{"formula": "La4SnPSe2", "space_group": "P2/m", "property": "Mössbauer parameters", "of": {"nucleus": "119Sn"}, "method": {"name": "r²SCAN+rVV10", "program": "dft", "known_error": "In our tests its isomer shifts missed 27 measured ones by 0.12 mm/s on average, and its splittings were typically a quarter off, and too large for tin(II)."}, "notes": ["The parameters are for atoms at rest. Velocities are for the γ ray of 23.87 keV. The splitting has the sign of eQVzz, for the excited level's tabulated quadrupole moment Q of −132 mb (Stone, IAEA, INDC(NDS)-0833, 2021).", "The isomer shift is against CaSnO₃ or SnO₂, from the density at the nucleus by a straight line that is fitted to the measured shifts of 27 sites. How well it ranks similar crystals hasn't been tested.", "Spin–orbit coupling is left out, which can move the gradients at and beside Sn. In our tests it moved some heavy elements' by next to nothing, and Bi's in Bi₂Se₃ by over half."], "structure": {"cell": {"a": 7.598, "b": 4.398, "c": 7.619, "beta": 109.51}, "sites": [["La", "2m", 0.2406, 0, 0.7382], ["La", "2n", 0.2489, 0.5, 0.2587], ["Sn", "1a", 0, 0, 0], ["P", "1f", 0, 0.5, 0.5], ["Se", "1e", 0.5, 0.5, 0], ["Se", "1g", 0.5, 0, 0.5]], "relaxed_in": "r²SCAN+rVV10", "starting_structure": "a calculated one from the Alexandria database"}, "values": {"sites": {"Sn": {"isomer_shift_mm_per_s": 2.02, "quadrupole_splitting_mm_per_s": 0.08, "Vzz_1e21_V_per_m2": -1.0, "asymmetry": 0.29, "Vzz_axis": "at 25° to its shortest bond (to La)"}}}, "ground_state": {"method": "r²SCAN+rVV10", "program": "dft", "energy_above_hull_meV_per_atom": 44, "magnetic_order": "none"}, "notes_on_the_results": {"notes": ["At Sn, a coarser mesh of k-points changes the quadrupole splitting by 0.01 mm/s.", "By Löwdin's projections, Sn's valence shell holds 1.36 s and 3.20 p electrons, of which the p orbital along the axis of Vzz holds 1.07 electrons, and the two across it 1.06 each on average. These counts move charge from anions to cations, so they compare only between sites with like neighbours, and to about 0.03 electron. In our tests an imbalance of under 0.2 electron followed the gradient poorly. In a few test crystals an s electron was worth about +3.6 mm/s of shift, and a p electron −0.4."]}, "run_times": {"this_property": ["r²SCAN+rVV10 single point with electric field gradients, 2 runs (8 atoms): 28 s (768 k-points) and 34 s (1,760 k-points) on 16 vCPUs (AMD EPYC).", "r²SCAN+rVV10 single point (8 atoms, 384 k-points): 20 s on 16 vCPUs (AMD EPYC).", "Together these used 22 vCPU-minutes."]}}